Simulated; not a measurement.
{"formula": "LaYCuZn", "space_group": "P4mm", "property": "Bader charges", "method": {"name": "r²SCAN, with Bader's analysis of the density", "program": "our DFT code", "known_error": "In our tests on over 100 crystals, our DFT code's and VASP's mean charges of an element differed by 0.01 e in the median, and by about 0.3 e at most, in perchlorates, where our DFT code's match a calculation with all the electrons."}, "notes": ["A Bader charge is not an oxidation state: in a salt it's usually smaller, and in an alloy it also counts how the atoms share the space.", "Our own script averages the atoms' charges, and gives any maximum of the density on a bond between two like atoms of a non-metal or metalloid to those atoms.", "Electrons between the atoms, as in an electride, count as an atom's unless the density has a maximum there."], "caution": "The crystal's structure or ground state is in some doubt; see the notes after the results.", "values": {"mean_charges_e": {"La": 1.13, "Y": 1.5, "Cu": -1.38, "Zn": -1.25}, "mean_basin_volumes_Å3": {"La": 25.1, "Y": 17.1, "Cu": 25.1, "Zn": 26.5}}, "structure": {"cell": {"a": 3.58, "c": 7.312}, "sites": [["La", "1a", 0, 0, 0], ["Y", "1a", 0, 0, 0.4842], ["Cu", "1b", 0.5, 0.5, 0.2765], ["Zn", "1b", 0.5, 0.5, 0.7177]], "relaxed_in": "r²SCAN", "starting_structure": "a calculated one from the Alexandria database"}, "ground_state": {"method": "r²SCAN", "program": "our DFT code", "energy_above_hull_meV_per_atom": 33, "magnetic_order": "ferromagnetic", "kind_of_order_is_decided_in_this_method": false}, "notes_on_the_results": {"notes": ["The remaining notes are on the crystal's structure and ground state.", "The magnetic order is undecided, since the lowest states are too close to rank with confidence. DFT often gives a metal weak moments that the real one lacks, so this one's may not be real."]}, "run_times": {"this_property": ["Our DFT code, r²SCAN single point with Bader charges (4 atoms, 2,250 k-points, spin-polarised): 2.4 min on 4 vCPUs (AMD EPYC)."]}}